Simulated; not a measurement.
{"formula": "Sr2Cu3O5", "space_group": "Immm", "property": "refractive index and optical absorption", "method": {"name": "r²SCAN by independent particles, moved to HSE06's gap, without excitons, local fields, phonons or spin–orbit coupling", "program": "dft", "known_error": "We have no test on magnets, and in our tests on 54 other crystals with direct gaps over 1.2 eV, it missed the refractive index measured below the gap by 3% on average."}, "notes": ["The onsets share the error of HSE06's gap. In our tests on nine magnetic oxides of copper, HSE06's gap was always wider than the measured one, by 1.4 eV on average.", "The remaining notes are on the crystal's structure and ground state.", "A real form can lie above another if it is made at high pressure or temperature. DFT can also misrank two forms, as r²SCAN puts rutile above anatase, and hcp Co above bcc.", "r²SCAN can choose the wrong magnetic order, or give one to a crystal that really has none."], "caution": "Some of these results are doubtful; see the notes after them.", "structure": {"cell": {"a": 3.409, "b": 3.902, "c": 18.587}, "sites": [["Sr", "4i", 0, 0, 0.3941], ["Cu", "2a", 0, 0, 0], ["Cu", "4i", 0, 0, 0.2112], ["O", "2d", 0.5, 0, 0.5], ["O", "4i", 0, 0, 0.1039], ["O", "4j", 0.5, 0, 0.2823]], "relaxed_in": "r²SCAN", "starting_structure": "a calculated one from the Materials Project"}, "values": {"refractive_index_at_long_wavelengths": 2.47, "electronic_permittivity": 6.09, "refractive_index_at_589_nm": 2.76, "refractive_index_at_589_nm_by_polarisation": {"along a": 2.11, "along b": 3.26, "along c": 2.77}, "birefringence_at_long_wavelengths": 0.816, "birefringence_at_589_nm": 1.149, "abbe_number": null, "onset_of_direct_absorption_at_1_per_μm_eV": 2.95, "onset_above_band_gap_eV": 0.52, "onset_of_direct_absorption_at_10_per_μm_eV": 3.04, "direct_absorption_at_589_nm_per_μm": 0, "efficiency_of_an_ideal_solar_cell_0.5_μm_thick_by_direct_absorption_percent": 4.2}, "ground_state": {"method": "r²SCAN", "program": "dft", "energy_above_hull_meV_per_atom": 46, "magnetic_order": "antiferromagnetic"}, "notes_on_the_results": {"notes": ["Every transition is moved up by 2.25 eV, which makes the least direct gap 2.91 eV, as in HSE06. The band gap in HSE06 is 2.43 eV, and without phonons nothing is absorbed between the two.", "The transition across r²SCAN's least direct gap is forbidden or nearly so: its Kane energy 2|p|²/m is under 0.01 eV. No transition at that point up to 3.0 eV higher has a mean Kane energy of 1 eV.", "Some polarisation reaches 1 per μm at 2.92 eV, and at 3.01 eV all of them do, a spread of 0.09 eV. By axis, it is first reached at 2.92 eV along a, 2.99 eV along b and 3.01 eV along c.", "Up to 10 eV, the mean ε₂, smoothed, has peaks of 15 at 3.3 eV and 3.3 at 7.0 eV.", "The mean index rises by 0.3442 from 656 to 486 nm, for an Abbe number of 5.1, which doesn't count, since the crystal absorbs at or near those wavelengths.", "Sunlight (AM1.5G) offers 7.1 mA/cm² above the band gap of 2.43 eV, of which a film 500 nm thick on a mirror, with no reflection at its front, absorbs 2.2. With only the radiative loss of a perfect absorber with that gap, a film's efficiency would be 4.2%. That counts only direct absorption. With so indirect a gap a real film also absorbs with a phonon's help, as silicon does, and could be far more efficient. That is as uncertain as the absorption near the edge.", "The shift exceeds the gap that it corrects, so the strength of the absorption near the edge is uncertain. Where that absorption is strong, the index is uncertain too, even at long wavelengths. In a magnet one shift for all transitions is crude, and those within an ion's own shell, which colour many such crystals, are missing.", "The order of its spins splits polarisations that the given structure makes alike, so the spread of the onsets is unsure, and the birefringence may owe something to that order.", "The remaining notes are on the crystal's structure and ground state.", "Another structure of this formula, one from the Materials Project in space group Cmmm, lies 38 meV per atom below the crystal.", "Without a U, the gap in r²SCAN of a compound with moments on an open d shell can be several times too narrow."]}, "run_times": {"this_property": ["HSE06 single point with band energies (20 atoms, 36 k-points, bands at 6 k-points, spin-polarised): 3.5 min on 16 vCPUs (AMD EPYC).", "r²SCAN single point with independent-particle optics, 2 runs (20 atoms, 162 k-points, spin-polarised): 53 s (1 k-point for the optics, 46 empty bands) and 11 min (76 empty bands) on 16 vCPUs.", "Together these used 4.0 vCPU-hours."]}}